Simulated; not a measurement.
{"formula": "ZrFe4B4", "space_group": "P4_2/nmc", "property": "magnetic ground state among collinear orders", "method": {"name": "r²SCAN", "program": "dft", "known_error": "On metals of V to Ni other than oxides and halides in our tests, it told rightly whether a magnet has a net moment or is an antiferromagnet in 82 of 96, made strong magnets' net moments 14% too large on average, and gave moments to 13 of 22 that have no magnetic order. Its competing phases and elements may have used any of our builds. Put on one zero, their energies agreed within 0.13 meV per atom in nine of ten, but about one magnetic run in fifty ended in another state."}, "notes": ["The moments are spins alone, and a site's is that within a sphere whose radius is about 0.4 of its atom's shortest bond.", "r²SCAN puts the magnetic metals Cr, Fe and Co too low in energy beside many of their compounds, so one that has been made can seem unstable, most of all where that element is among its competing phases.", "Plain r²SCAN's moments in the antiferromagnetic metals that we tested were about right where the measured ones are large, but 1 to 2 μB too high where those are about 2 μB or less. Plain r²SCAN also gives moments, small or large, to many metals that have no magnetic order."], "caution": "Some of these results are doubtful; see the notes after them.", "values": {"magnetic_order": "antiferromagnetic", "kind_of_order_is_decided_in_this_method": true, "net_moment_μB_per_formula_unit": 0.0, "site_moments_μB": {"Fe": [0.91, -0.91]}, "list_of_orders": [{"order": "spins opposed in all of the Fe–Fe pairs at 2.40 Å, half at 2.50 Å, all at 2.54 Å, none at 2.92 Å and all at 5.78 Å (0.7 μB on Fe)", "energy_meV_per_magnetic_atom": -8.6}, {"order": "the ground state's order (spins opposed in all of the Fe–Fe pairs at 2.40 Å, half at 2.50 Å, all at 2.54 Å, none at 2.92 Å and none at 5.78 Å)", "energy_meV_per_magnetic_atom": -8.5}, {"order": "spins opposed in all of the Fe–Fe pairs at 2.40 Å, half at 2.50 Å, all at 2.54 Å, half at 2.92 Å and half at 5.78 Å (0.5 to 0.7 μB on Fe)", "energy_meV_per_magnetic_atom": -6.3}, {"order": "spins opposed in all of the Fe–Fe pairs at 2.40 Å, all at 2.54 Å, none at 2.92 Å and none at 5.78 Å (0.8 μB on only half of the Fe)", "energy_meV_per_magnetic_atom": -5.7}, {"order": "no moments", "energy_meV_per_magnetic_atom": 0}]}, "structure": {"origin_choice": 2, "cell": {"a": 4.964, "c": 6.815}, "sites": [["Zr", "2a", 0.75, 0.25, 0.75], ["Fe", "8g", 0.25, 0.5064, 0.6146], ["B", "8g", 0.25, 0.0743, 0.9077]], "relaxed_in": "r²SCAN", "starting_structure": "a calculated one from the Alexandria database"}, "ground_state": {"method": "r²SCAN", "program": "dft", "energy_above_hull_meV_per_atom": 210}, "notes_on_the_results": {"notes": ["By their coarse meshes of k-points, the list's energies can be several meV off.", "Spins are opposed in all of the Fe–Fe pairs at 2.42 Å and in half at 2.52 Å. The spins form alternating (112) layers, 1.2 Å apart. DFT often gives a metal weak moments that the real one lacks, so this one's may not be real.", "This is the lowest state found from 37 collinear starts. The list's distances and energies, per Fe, are from rougher runs with fewer k-points, on the structure relaxed from parallel spins. With the two compared states relaxed and with the full k-points, this state lies 63 meV per Fe below parallel spins. The order that is lowest in the list ends 0.3 meV per Fe above this one. The list leaves out further states, from −4.0 up.", "In its magnetic order, a distortion shifts atoms by up to 0.01 Å, which is averaged out in the structure that is given."]}}